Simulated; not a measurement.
{"subject": "Diffusion of one Au adatom on bare CoSi₂(111), ending in a Si–Co–Si trilayer", "series": ["Adatoms on bare CoSi₂(111), ending in a Si–Co–Si trilayer, in which the adatom changes", "Au adatoms on bare faces of compounds and semiconductors, in which the substrate changes"], "substrate": "The cell has Co₂₇Si₅₄ and one adatom, in 11.26 × 11.26 Å at 120°, and is 23.1 Å high. The slab was cut from the bulk crystal, with 3 Si–Co–Si trilayers. The lowest is held at the bulk's places. Its lattice constants are r²SCAN+rVV10's. The clean slab was relaxed in each semilocal method, also from one random shake, which found nothing lower by over 0.02 eV.", "method": {"r²SCAN+rVV10": "Plane-wave PAW in the DFT code, with a cutoff of 510 eV (the middle of a smooth one), 3 × 3 k-points centred on Γ, Gaussian smearing of 0.15 eV extrapolated to zero, and a dipole correction. Sites and saddles were run without spin, unless a test of each found a lower magnetic state. Each site and saddle is converged to 0.03 eV/Å on DFT's own forces, and each saddle's DFT curvature along its path is negative or nearly zero, unless a doubt says otherwise. Forces had an SCF tolerance of 1e-6 eV an atom, which is looser than the default. Each energy had the default, and the program's search for lower electronic states.", "rev-vdW-DF2": "Converged in the same way in the same cell, with a cutoff of 420 eV. r²SCAN+rVV10's points didn't give its barriers, so it had a search of its own, from those paths.", "RPBE": "Converged in the same way in the same cell, with a cutoff of 420 eV. r²SCAN+rVV10's points didn't give its barriers, so it had a search of its own, from those paths.", "search": "The learned potential PET-OMat-S v1.0.0, corrected to this case's 17 r²SCAN+rVV10 points, proposed the structures. From 7 unlike places it found 2 sites and traced 3 paths between sites. Exchange with the surface's atoms isn't covered. Every energy here is DFT's, but which sites a saddle joins, and the stability of each point in other directions, rest on that corrected potential.", "left_out": "The energies have no zero-point or thermal part, and no spin–orbit coupling. The cell is neutral, and the surface has no defects but those named."}, "known_errors": ["Against 87 measured barriers on flat faces, mostly of metals, r²SCAN+rVV10's median error is 26% (0.08 eV), more often too high than too low, which misses our mark of 20%. Between cases that share an adatom or a substrate and differ by over 0.1 eV, it has the right order in 169 of 186 pairs, with a mean error of 47% of the mean difference. The measurements have errors too, and those of different laboratories sometimes differ severalfold. Only 9 of them aren't on metals (Ge(001), Si(001), TiO2(110), graphene), and there the median error is 31% (0.09 eV), or 26% in PBEsol.", "Against 26 measured adsorption energies of metal atoms, nearly all on metals, r²SCAN+rVV10's median error is 26% (0.53 eV; always guessing the measured median gives 15%), and it binds too strongly in 21. That misses our mark of 10%.", "A harder search from other starts, begun on another potential, was made for 19 random cases of this sort (4 slower ones, on the less symmetric faces above all, had not ended, and may do worse). It changed 1 of 18 barriers by over 0.03 eV (+0.12 eV), and 3 more had a value in only one of the searches. Rearranged structures are only met by chance, and it met one over 0.1 eV below the usual search's lowest in 4 of those cases. In one its lowest site was 0.1 eV (3%) lower.", "Thicker or wider slabs of this sort weren't tried with an adatom."], "meanings": "An adsorption energy is from the clean slab and the free atom, and is negative where the atom binds. A barrier for hopping is the highest saddle on the lowest route that was found from the adatom's lowest site to a copy of it, less that site's energy. A structure counts as rearranged, and not as a site, if an atom of the slab has left its place, or if the adatom lies over 2 Å below where it would touch the slab from above (by covalent radii).", "doubts": ["Some of these results are doubtful; see the notes after them."], "energies_eV": {"barrier for hopping, in the easiest direction": {"r²SCAN+rVV10": 0.563, "rev-vdW-DF2": 0.426, "RPBE": 0.386}, "adsorption energy": {"r²SCAN+rVV10": -4.16, "rev-vdW-DF2": -3.611, "RPBE": -2.914}}, "agreement_between_methods": ["The barrier for hopping spans 0.177 eV among these 3 methods, or 39% of their mean size.", "The adsorption energy spans 1.246 eV among these 3 methods, or 35% of their mean size.", "They agree on the sign of each energy that more than one of them gives."], "rates_per_second": {"about": "At 25, 100, 250 and 400 °C, for crossing one copy of that saddle from the site that its barrier counts from, by transition-state theory with no tunnelling or recrossing. Every method takes r²SCAN+rVV10's prefactors, which treat the adatom alone, on a held slab, as a quantum harmonic oscillator. The prefactors haven't been checked against measurements, and an error of 0.1 eV in a barrier changes a rate 49-fold at 25 °C and 5.6-fold at 400 °C.", "hopping, in the easiest direction": {"prefactor": "1.1e13, 1.1e13, 1.1e13, 1.1e13 (from vibrations of 2.9, 2.9 and 3.1 THz at the site, and 0.6 and 3.8 THz across the saddle)", "r²SCAN+rVV10": "3.4e3, 2.7e5, 4.1e7, 6.7e8", "rev-vdW-DF2": "7.0e5, 1.9e7, 8.6e8, 7.1e9", "RPBE": "3.3e6, 6.7e7, 2.1e9, 1.4e10", "fastest_over_slowest": "9.8e2, 2.5e2, 51, 21"}}, "routes_in_r²SCAN+rVV10": {"barrier for hopping, in the easiest direction": "Routes of this height span the whole plane. On the corrected potential one of them has 3 moves, of 1.6, 1.2 and 1.6 Å, and advances by (-1.9, -3.2) Å."}, "sites_and_saddles_in_r²SCAN+rVV10": {"lowest site": {"nearest_neighbours_A": "3 Si at 2.48, 1 Si at 2.67, 3 Co at 2.69", "height_over_the_clean_slab's_outermost_atom_A": 1.05, "most_displaced_atom_of_the_slab": "Si, by 0.18 Å", "adatom's_Bader_charge_e": -0.56, "adatom's_Hirshfeld_moment_muB": 0.0, "change_in_the_work_function_eV": -0.13, "atoms_around_the_adatom_A": "Au 0.00 0.00 0.00; Si -1.99 1.15 -0.92; Si 1.99 1.15 -0.92; Si 0.00 -2.30 -0.92; Si 0.00 0.00 -2.67; Co -1.83 -1.05 -1.67; Co 1.83 -1.05 -1.67; Co 0.00 2.11 -1.67"}, "saddle of the hop": {"energy_over_the_lowest_site_eV": 0.563, "nearest_neighbours_A": "1 Co at 2.43, 1 Si at 2.62, 1 Si at 2.73", "height_over_the_clean_slab's_outermost_atom_A": 1.61, "most_displaced_atom_of_the_slab": "Co, by 0.14 Å", "adatom's_Bader_charge_e": -0.27, "adatom's_Hirshfeld_moment_muB": 0.0, "change_in_the_work_function_eV": -0.4, "adatom's_rough_share_of_the_motion_along_the_path": 0.91, "atoms_around_the_adatom_A": "Au 0.00 0.00 0.00; Co -0.09 0.07 -2.43; Si 1.81 -1.03 -1.59; Si -1.97 -1.03 -1.59; Si -0.08 2.25 -1.59; Si -0.08 -2.12 -3.11; Si 1.81 1.16 -3.11; Si -1.98 1.16 -3.11"}, "other site 1": {"energy_over_the_lowest_site_eV": 0.54, "nearest_neighbours_A": "1 Co at 2.48, 2 Si at 2.52", "height_over_the_clean_slab's_outermost_atom_A": 1.63, "most_displaced_atom_of_the_slab": "Co, by 0.07 Å", "adatom's_Bader_charge_e": -0.35, "adatom's_Hirshfeld_moment_muB": 0.0, "change_in_the_work_function_eV": -0.38, "atoms_around_the_adatom_A": "Au 0.00 0.00 0.00; Co 0.00 0.74 -2.37; Si -1.91 -0.40 -1.59; Si 1.91 -0.40 -1.59; Si 0.00 2.93 -1.67; Si 0.00 -1.45 -3.13; Co -1.87 -2.54 -2.31; Co 1.87 -2.54 -2.31; Si 0.00 -3.64 -1.65; Si -1.89 1.80 -3.12; Si 1.89 1.80 -3.12"}}, "in_the_other_searches": {"rev-vdW-DF2": {"lowest site": {"nearest_neighbours_A": "3 Si at 2.49, 3 Co at 2.73, 1 Si at 2.75", "size_of_the_adatom's_moment_muB": 0.0}, "saddle of the easiest hop": {"nearest_neighbours_A": "1 Si at 2.46, 1 Si at 2.47, 1 Co at 2.60", "size_of_the_adatom's_moment_muB": 0.0}}, "RPBE": {"lowest site": {"nearest_neighbours_A": "3 Si at 2.51, 3 Co at 2.75, 1 Si at 2.82", "size_of_the_adatom's_moment_muB": 0.0}, "saddle of the easiest hop": {"nearest_neighbours_A": "2 Si at 2.49, 1 Co at 2.63", "size_of_the_adatom's_moment_muB": 0.0}}}, "clean_surface": {"work_function_eV": {"r²SCAN+rVV10": 5.36, "rev-vdW-DF2": 5.28, "RPBE": 5.04}}, "free_atom": {"moment_muB": {"r²SCAN+rVV10": 1.0, "rev-vdW-DF2": 1.0, "RPBE": 1.0}}, "notes_on_the_results": {"doubts": ["The separate search in rev-vdW-DF2 and RPBE gave a lower barrier for hopping in the easiest direction. Its saddle isn't quite r²SCAN+rVV10's, so the difference may be a missed path's, and not the functional's."]}, "run_times": ["r²SCAN+rVV10 relaxation of a clean slab (81 atoms): 831 s on 16 vCPUs (AMD EPYC).", "search for sites and paths on the learned potential PET-OMat-S v1.0.0 (82 atoms): 62 s on 8 vCPUs (Intel Xeon).", "r²SCAN+rVV10 single points that steer the search in the DFT code, 3 runs (82 atoms): 11 to 16 s each on one H100.", "search for sites and paths on the learned potential PET-OMat-S v1.0.0, corrected to the DFT points so far, 9 runs (82 atoms): 118 to 277 s each on 8 vCPUs (AMD EPYC, Intel Xeon).", "r²SCAN+rVV10 points that settle a minimum, and its search for lower states, in the DFT code, 2 runs (82 atoms): 40 to 87 s each on one H100.", "r²SCAN+rVV10 points that settle a saddle, and its search for lower states, in the DFT code, 2 runs (82 atoms): 38 to 39 s each on one H100.", "r²SCAN+rVV10 single point of a clean slab, with the search for lower states, in the DFT code (81 atoms): 349 s on 16 vCPUs (AMD EPYC).", "r²SCAN+rVV10 states of a free atom in the DFT code (1 atoms): 33 s on 8 vCPUs (AMD EPYC).", "r²SCAN+rVV10 single points for the adatom's vibrations in the DFT code, 2 runs (82 atoms): 27 to 31 s each on one H100.", "rev-vdW-DF2 relaxation of a clean slab, 2 runs (81 atoms): 42 to 301 s each on 16 vCPUs (AMD EPYC).", "rev-vdW-DF2 single point of a clean slab, with the search for lower states, in the DFT code (81 atoms): 312 s on 16 vCPUs (AMD EPYC).", "rev-vdW-DF2 states of a free atom in the DFT code (1 atoms): 17 s on 8 vCPUs (AMD EPYC).", "rev-vdW-DF2 points that settle a minimum, and its search for lower states, in the DFT code (82 atoms): 31 s on one H100.", "rev-vdW-DF2 points that settle a saddle, and its search for lower states, in the DFT code, 2 runs (82 atoms): 28 to 34 s each on one H100.", "rev-vdW-DF2 single points that steer the search in the DFT code (82 atoms): 25 s on one H100.", "RPBE relaxation of a clean slab, 2 runs (81 atoms): 31 to 265 s each on 16 vCPUs (AMD EPYC, Intel Xeon).", "RPBE single point of a clean slab, with the search for lower states, in the DFT code (81 atoms): 216 s on 16 vCPUs (AMD EPYC).", "RPBE states of a free atom in the DFT code (1 atoms): 9 s on 8 vCPUs (AMD EPYC).", "RPBE points that settle a minimum, and its search for lower states, in the DFT code, 2 runs (82 atoms): 29 to 34 s each on one H100.", "RPBE points that settle a saddle, and its search for lower states, in the DFT code, 2 runs (82 atoms): 29 to 47 s each on one H100.", "RPBE single points that steer the search in the DFT code (82 atoms): 13 s on one H100."]}